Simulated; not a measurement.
{"formula": "Mo5As4", "space_group": "I4/m", "property": "barrier to an atom's migration", "of": {"atom": "Mo", "mechanism": "interstitial", "path": "the easiest that leads in all three directions"}, "method": {"name": "r²SCAN in a supercell, on paths from nudged elastic bands in the learned potential PET-OMat", "program": "The DFT code, with UPET 0.3.1 and ASE 3.30 for the paths", "known_error": ""}, "notes": ["The barrier is the least energy, above the lowest form of one isolated interstitial, at which the hops that were found join into one network in three directions. The energy to make the interstitial, its binding to other defects, and zero-point motion are left out.", "The potential's own figures, the hops' lengths and the size corrections come from structures that the learned potential PET-OMat relaxed and DFT didn't. The potential was trained on PBE.", "Each energy has its own size correction, for the strain between the defect and its periodic copies, which the potential finds in a cell of 270 atoms.", "Within one search, any second potential only recalculates the energies, with no atom moved, and its figures aren't given here.", "The search follows a limited number of forms and hops, and can miss a lower path.", "Fixed settings of the search for hops, unless a run says otherwise: BFGS relaxes the defect's forms to 0.015 eV/Å or for 150 steps, whichever comes first. Each hop is first relaxed halfway along, in up to 5 of the roomiest ways past the atoms in between. Only hops that may bear on a barrier, and a few more, get a band, by one of those ways. Another way gets one only if its middle lies below that band's top, so a lower way can be missed. A band starts with 5 to 9 images between its ends, and has springs of 1 eV/Å² and the improved tangent. FIRE moves it to 0.3 eV/Å or for 25 steps, and then, with its top image climbing and looser limits for the others, to 0.04 eV/Å or for 80 steps. A band that passes a resting place is split there. A top image that hasn't settled is then moved on its own, by BFGS. A hop is given up if its ends relax to other places, if over 0.12 eV/Å is left on its top image, or if an atom jumps over 2.2 Å between images. In a larger cell BFGS relaxes each form and saddle to 0.01 eV/Å or for 110 steps, with a saddle kept from moving along its unstable mode, or along its band if none is found. It counts as lost there if its fastest atom's distance to one of its 4 nearest neighbours changes by over 0.3 Å. Any band still running 120 minutes into the search is stopped, and so is any relaxation at 180 minutes.", "Fixed settings of the denser bands in PET-OMat: up to 12 hops that still have no saddle, and may decide the easiest path or the barrier that was asked for, get such bands from two starts, and keep the lower. Those have 7 to 35 images between their ends, whatever number the run has set, and springs of 5 eV/Å². FIRE moves them whole for up to 250 steps, and only then do their top images climb, by BFGS. They are given up 220 minutes into the search, and in this potential the search's other two limits on time are 180 minutes longer than usual.", "Fixed settings of DFT's correction of a hop: it takes up to 10 quasi-Newton steps, which start from the potential's force constants and move no atom over 0.2 Å. They end once the next is predicted to change the energy by under 0.02 eV, or 0.06 after the last that is allowed, and that change is added. A saddle whose first forces reach 0.15 eV/Å (rms) is also tested by a step off it, if any step is left."], "caution": "Some of these results are doubtful; see the notes after them.", "values": {"barrier_in_all_three_directions_eV": 3.77, "hops_calculated_in_DFT": [{"between": "two like interstitial sites", "atoms_move_by_Å": [4.44, 3.1], "saddle_above_the_lowest_form_eV": 3.77}, {"between": "two like interstitial sites", "atoms_move_by_Å": [4.44, 3.49], "saddle_above_the_lowest_form_eV": 3.78}, {"between": "two like interstitial sites", "atoms_move_by_Å": [4.12, 3.1], "saddle_above_the_lowest_form_eV": 4.21}, {"between": "two like interstitial sites", "atoms_move_by_Å": [4.15, 3.49], "saddle_above_the_lowest_form_eV": 4.21}, {"between": "two like interstitial sites", "atoms_move_by_Å": [5.27, 3.52], "saddle_above_the_lowest_form_eV": 4.24}], "neighbours_of_the_atom_that_moves_farthest": {"at_the_limiting_saddle": "2 Mo at 2.29 to 2.49 Å and 3 As at 2.48 to 2.65 Å", "nearest_other_atom_there": "Mo at 2.70 Å"}, "size_correction_in_the_barrier_eV": -0.28, "by_the_learned_potential_alone": {"barrier_in_all_three_directions_eV": 3.56, "energies_along_the_limiting_hop_without_size_correction_eV": [0.0, 0.14, 0.38, 0.41, 0.19, 0.01, 0.07, 0.14, 0.43, 1.04, 1.77, 2.36, 2.52, 2.39, 2.22, 2.14, 2.17, 2.32, 2.49, 2.75, 3.2, 3.55, 3.68, 3.78, 3.84, 3.52, 2.8, 1.71, 0.61, 0.16, 0.1, 0.03, 0.25, 0.44, 0.36, 0.11, 0.0], "limiting_hop_bows_by_Å": 1.7}}, "structure": {"cell": {"a": 9.619, "c": 3.296}, "sites": [["Mo", "2a", 0, 0, 0], ["Mo", "8h", 0.2989, 0.38, 0], ["As", "8h", 0.0579, 0.2847, 0]], "relaxed_in": "r²SCAN", "starting_structure": "a calculated one from the Materials Project"}, "ground_state": {"method": "r²SCAN", "program": "dft", "energy_above_hull_meV_per_atom": 0, "magnetic_order": "none"}, "notes_on_the_results": {"notes": ["The supercell has 45 atoms and repeats every 9.6 Å, with the crystal's lattice held. The interstitial is neutral, since the crystal is a metal. PET-MAD was tried first, but didn't reach the saddle of a hop that might decide the barrier.", "As the potential relaxes it, without DFT, the interstitial is at (0.00, 0.50, 0.50), with 6 As at 2.43 to 2.67 Å and 6 Mo at 3.17 to 3.48 Å.", "The path also needs 1 other kind of hop, with a lower saddle, which this calculation left to the potential.", "In the potential, and before any correction for the cell's size, the limiting hop has a resting place on the way, 3.81 eV below the saddle.", "On the potential's interstitial and saddle, r²SCAN found forces of 0.25 eV/Å (rms). Relaxing them in r²SCAN moved atoms by up to 0.29 Å. That took 1 step for the interstitial and 4 steps for the saddle.", "Of 14 candidate hops, the potential has a finished band for 13. With no correction for the cell's size, it has the limiting hop's top at 3.84 eV. The lowest hops that this calculation left to the potential are one of 1.65 Å along c, with its top at 0.44 eV; one in which 2 atoms move together, by 5.09 and 4.80 Å, at 4.95 eV by a path that bows 2.7 Å; one in which 2 atoms move, but not in step, by 6.27 and 3.49 Å, at 5.06 eV by a path that bows 2.7 Å. Those with no finished band include one in which 2 atoms move, by 6.27 and 3.10 Å, whose roughly relaxed middle lies at 4.93 eV.", "The easiest path, which crosses the crystal along c, takes 0.72 eV, by a calculation that rests partly on structures which only the potential PET-MAD relaxed.", "The potential's own barrier is rough, as any over 3 eV is, since a potential learns few cells that are so squeezed.", "The remaining notes are on the crystal's structure and ground state.", "Learned potentials relaxed some other structures of this formula and put them higher, and DFT didn't calculate them, so one may still be lower."]}, "run_times": {"this_property": ["The learned potential PET-MAD, relaxations and nudged elastic bands for an interstitial's hops, then single points of the smaller cell in PET-OMat (46 atoms, at least 11 paths, minima and saddles relaxed again with 271 atoms): 4.2 h on 16 vCPUs (AMD EPYC).", "The learned potential PET-OMat, relaxations and nudged elastic bands for an interstitial's hops, then single points of the smaller cell in PET-MAD (46 atoms, at least 13 paths, minima and saddles relaxed again with 271 atoms): 2.2 h on 16 vCPUs (AMD EPYC).", "The learned potential PET-OMat, finite-difference Hessian to precondition DFT's steps, 6 runs (46 atoms): 21 to 27 s each on 4 vCPUs (AMD EPYC), summing to 2.5 min.", "r²SCAN single point, 29 runs (46 atoms, 75 k-points): 48 s to 2.1 min each on 16 vCPUs, summing to 47 min.", "Together these used 116 vCPU-hours."]}}